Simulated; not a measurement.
{"material": "amorphous SiO₂/largely crystalline HfO₂ with an oxide layer of 75% Ti and 25% Be", "family": "dipole layers between amorphous silica and largely crystalline hafnia", "design": {"dopant": "Ti", "codopant": "Be", "share": 25}, "added_cations_1e14_per_cm2": {"Be": 1.81, "Ti": 5.44}, "method": "Learned potentials made this structure. NEP89 quenched the two films, and PET-MAD relaxed them, and then, with every mass set to 25 u, melted the middle of the stack at 5000 K, held it at 3200 K for 4.5 ps, cooled it to 1400 K in 9 ps and then to 100 K, and relaxed it. r²SCAN at 500 eV (PAW, Γ point, dipole correction) then relaxed it for up to 12 steps, towards 0.12 eV/Å. Atoms tagged 0 stayed where the potentials put them, and those tagged 2 moved as one body. The undoped stacks' and crystalline oxides' values were calculated beforehand in the DFT code, with the same PAW files. A threshold shift is the vacuum step of a blank, which is the same stack with a layer of HfO₂, less this stack's.", "check_against_measurements": "This method missed its check: for six elements, differences between mean shifts were 0.32 V off, where 0.25 was allowed and predicting no change gives 0.44. That supports a large change's direction, and not its size. The other quantities are unchecked. No measured shift was compared for Be. Measured with Ti alone, in other stacks: about +0.25 V for 1 nm of its oxide (Maeng et al., Applied Physics Letters 96, 082905, 2010).", "limits": "There is no silicon channel, gate metal or fixed charge, and the layer was put at the interface by hand. The potentials have no explicit long-range electrostatics. PET-MAD's energies favour large dipoles more than r²SCAN's do, so it probably exaggerates differences between layers. The slab's free faces can set its gap. The melt's height is fixed by an assumed volume for each oxide, which the added thickness mostly repeats.", "note": "This is one small glass. Its step scatters from glass to glass by 0.6 to 1.2 V, depending on the layer, so only the mean of many is a prediction. A state's shares are as the DFT code divides it among the atoms, and another division would give other shares.", "zero_of_the_shifts": "The blank only adds HfO₂ to HfO₂, which should shift nothing, yet its vacuum step lies 0.26 ± 0.05 V from that of the stack with no layer, for an unknown cause. So the zero of these shifts is unsure by about that much, and those from the blank were mostly more negative than the measured ones. This layer's mean shift is negative from the blank and positive from the stack with no layer, so the calculation doesn't show which way it moves a threshold.", "threshold_shift_of_all_cells_V": {"mean": -0.066, "standard_error": 0.066, "cells": 126, "mean_from_the_stack_with_no_layer": 0.199}, "r2SCAN": {"vacuum_step_hafnia_less_silica_eV": -2.295, "slab_gap_eV": 2.882, "highest_filled_state_shares": {"O": 0.94, "Si": 0.04, "Hf": 0.0, "Ti": 0.0, "Be": 0.02}, "lowest_empty_state_shares": {"O": 0.21, "Si": 0.0, "Hf": 0.04, "Ti": 0.75, "Be": 0.0}, "threshold_shift_V": 0.867, "largest_force_left_eV_per_angstrom": 0.097, "dopants": {"Be": {"effective_coordination_number": 3.3, "oxygen_bond_angstrom": 1.577, "share_of_its_oxygens_on_Si": 0.57, "share_of_its_oxygens_on_Hf": 0.14}, "Ti": {"effective_coordination_number": 3.78, "oxygen_bond_angstrom": 1.842, "share_of_its_oxygens_on_Si": 0.25, "share_of_its_oxygens_on_Hf": 0.45}}, "Si_O_Si_bridges": 43, "oxygens_on_one_Si": 10, "O_O_bonds": 0}, "structure_from_the_learned_potentials": {"cell_angstrom": [10.5, 10.5, 29.0], "elements": "O Si Si Si O O O Si O O O Si Si O Si O Si Si Si O Si O O Si O O O Si Si O O O O O Si O O Si O O Si O O O O Si O O Si O O O O Si O Si O O O Si Si O O Si O O O O O O O O O O O O O O O Hf O O O Hf O O O Hf O O Hf O Hf O O O O Hf O O O Hf O O Hf O O Hf Hf Hf O O O Hf O Hf O O O O O Hf Hf Hf Hf O O O Hf Hf O O Hf O O O Hf Hf Hf O Hf O O O Ti Ti Ti O O O O Ti Be O O O O Be O O O O O Ti O Ti", "tags": "0011110000011011100100011010011000111010011111001101010011111000110111101221211111121212122121112112222112212112212122121212211112221222112122211111111111111111111111", "positions_angstrom": [[3.377, 3.662, 6.106], [4.443, 4.417, 7.09], [6.976, 6.327, 9.27], [3.577, 2.322, 11.615], [7.963, 6.81, 12.807], [0.641, 3.724, 17.293], [4.053, 10.207, 8.555], [3.452, 9.07, 7.552], [10.32, 10.194, 5.92], [0.429, 7.787, 7.203], [9.6, 4.135, 7.418], [3.54, 8.844, 12.609], [4.58, 10.45, 10.082], [0.727, 4.237, 5.462], [6.733, 2.794, 16.46], [3.61, 1.158, 10.518], [0.865, 7.576, 11.68], [1.226, 7.245, 8.551], [0.24, 4.218, 8.536], [3.19, 5.003, 13.41], [5.361, 7.169, 7.034], [0.87, 9.965, 8.375], [9.397, 2.346, 5.429], [8.354, 7.898, 11.576], [0.702, 1.259, 10.25], [4.699, 8.564, 6.648], [7.809, 1.614, 11.347], [9.644, 3.925, 5.831], [10.428, 0.563, 9.05], [1.977, 8.644, 12.223], [8.968, 0.003, 9.62], [4.219, 6.012, 6.967], [7.773, 5.666, 8.062], [6.551, 6.678, 6.042], [0.575, 2.651, 11.069], [4.727, 3.324, 11.113], [10.41, 3.719, 10.022], [0.819, 9.331, 6.874], [4.069, 1.773, 13.052], [2.749, 7.837, 8.39], [1.814, 3.294, 6.309], [8.013, 7.072, 10.238], [0.931, 4.241, 14.466], [3.648, 9.727, 14.025], [5.779, 5.379, 13.133], [4.27, 5.851, 12.633], [6.019, 4.172, 6.697], [0.948, 5.666, 8.648], [7.658, 0.182, 10.604], [6.181, 0.228, 9.912], [9.992, 1.498, 7.796], [9.87, 8.203, 11.974], [1.41, 1.772, 5.899], [4.708, 4.551, 10.085], [2.364, 9.515, 6.424], [7.235, 5.285, 6.552], [4.233, 7.435, 12.979], [2.077, 2.98, 11.594], [0.828, 7.688, 10.05], [8.463, 2.421, 12.607], [7.358, 5.322, 13.383], [4.112, 3.984, 8.615], [5.928, 7.349, 8.562], [10.37, 1.303, 6.215], [6.234, 5.077, 9.951], [10.071, 2.54, 12.304], [1.483, 3.366, 7.907], [7.607, 9.328, 11.543], [4.354, 9.374, 11.288], [7.955, 3.998, 12.71], [4.021, 5.738, 10.975], [8.346, 4.826, 5.436], [10.391, 1.292, 18.052], [3.353, 5.358, 21.754], [10.352, 0.108, 21.751], [8.521, 1.556, 19.841], [6.851, 7.886, 21.563], [5.188, 4.034, 19.659], [3.342, 1.363, 18.067], [3.327, 8.06, 19.479], [5.06, 6.713, 19.913], [1.615, 1.52, 19.889], [1.707, 10.178, 16.204], [10.353, 3.884, 23.139], [1.507, 6.686, 19.837], [8.601, 2.591, 23.511], [8.614, 3.998, 18.886], [1.602, 1.221, 22.033], [10.266, 9.339, 17.713], [5.101, 7.843, 23.519], [3.353, 3.883, 23.136], [8.282, 2.965, 16.099], [5.104, 1.22, 22.033], [1.526, 4.045, 19.672], [5.129, 10.495, 16.116], [6.436, 4.218, 17.263], [3.351, 2.632, 21.55], [8.644, 0.156, 18.224], [5.167, 1.505, 19.884], [1.606, 5.031, 23.57], [3.352, 0.105, 21.747], [8.602, 6.476, 22.05], [1.601, 2.59, 23.504], [2.325, 7.511, 15.635], [1.623, 5.376, 18.156], [8.602, 10.287, 23.567], [10.353, 5.36, 21.758], [6.898, 8.015, 19.498], [10.351, 9.14, 23.146], [1.643, 0.102, 18.259], [3.304, 6.636, 18.038], [5.102, 2.59, 23.505], [10.345, 2.636, 21.552], [8.315, 5.573, 17.128], [5.103, 5.03, 23.569], [10.243, 7.868, 19.366], [10.343, 7.887, 21.564], [8.6, 7.844, 23.525], [1.536, 9.168, 19.632], [6.851, 2.634, 21.551], [8.224, 7.565, 16.432], [8.602, 1.224, 22.036], [6.927, 2.964, 19.478], [5.104, 6.472, 22.047], [6.854, 3.883, 23.138], [8.592, 6.78, 19.975], [5.097, 9.212, 19.708], [8.585, 0.207, 16.195], [5.024, 0.174, 18.282], [3.352, 9.139, 23.142], [6.854, 5.359, 21.755], [1.603, 10.286, 23.564], [10.367, 2.87, 19.286], [5.101, 10.286, 23.565], [1.6, 7.844, 23.517], [8.604, 5.032, 23.571], [4.973, 5.46, 18.256], [3.33, 2.839, 19.438], [6.852, 9.138, 23.145], [3.372, 4.18, 17.874], [1.602, 6.473, 22.047], [6.853, 0.106, 21.751], [3.35, 7.884, 21.562], [10.2, 6.271, 17.876], [4.215, 1.349, 14.782], [3.284, 8.817, 15.804], [1.084, 2.938, 15.57], [7.203, 8.808, 14.407], [3.403, 9.35, 17.86], [10.057, 8.711, 14.716], [7.951, 5.621, 14.924], [6.375, 9.04, 16.024], [1.676, 5.176, 13.378], [8.617, 9.226, 19.648], [2.78, 2.153, 15.41], [5.595, 2.468, 15.396], [0.992, 6.157, 12.39], [8.834, 1.663, 15.264], [5.087, 7.884, 16.126], [6.695, 1.712, 17.796], [6.812, 6.469, 18.121], [10.473, 1.479, 15.198], [8.155, 1.591, 13.905], [10.394, 10.08, 15.795], [6.813, 9.489, 17.903], [8.536, 7.669, 14.651]]}, "structure_after_r2SCAN": {"cell_angstrom": [10.5, 10.5, 29.0], "elements": "O Si Si Si O O O Si O O O Si Si O Si O Si Si Si O Si O O Si O O O Si Si O O O O O Si O O Si O O Si O O O O Si O O Si O O O O Si O Si O O O Si Si O O Si O O O O O O O O O O O O O O O Hf O O O Hf O O O Hf O O Hf O Hf O O O O Hf O O O Hf O O Hf O O Hf Hf Hf O O O Hf O Hf O O O O O Hf Hf Hf Hf O O O Hf Hf O O Hf O O O Hf Hf Hf O Hf O O O Ti Ti Ti O O O O Ti Be O O O O Be O O O O O Ti O Ti", "tags": "0011110000011011100100011010011000111010011111001101010011111000110111101221211111121212122121112112222112212112212122121212211112221222112122211111111111111111111111", "positions_angstrom": [[3.377, 3.662, 6.106], [4.443, 4.417, 7.09], [6.977, 6.339, 9.258], [3.474, 2.412, 11.505], [7.81, 6.978, 12.736], [0.172, 3.876, 17.151], [4.053, 10.207, 8.555], [3.452, 9.07, 7.552], [10.32, 10.194, 5.92], [0.429, 7.787, 7.203], [9.6, 4.135, 7.418], [3.395, 8.979, 12.518], [4.552, 10.584, 10.036], [0.727, 4.237, 5.462], [6.284, 2.983, 16.294], [3.586, 1.342, 10.326], [0.76, 7.693, 11.6], [1.226, 7.245, 8.551], [0.24, 4.218, 8.536], [3.067, 5.158, 13.373], [5.361, 7.169, 7.034], [0.87, 9.965, 8.375], [9.397, 2.346, 5.429], [8.287, 8.029, 11.497], [0.63, 1.262, 10.299], [4.699, 8.564, 6.648], [7.816, 1.763, 11.169], [9.644, 3.925, 5.831], [10.428, 0.563, 9.05], [1.858, 8.798, 12.074], [8.946, 0.004, 9.578], [4.219, 6.012, 6.967], [7.773, 5.666, 8.062], [6.551, 6.678, 6.042], [0.48, 2.684, 11.062], [4.647, 3.45, 11.168], [10.329, 3.725, 10.0], [0.819, 9.331, 6.874], [3.871, 1.736, 12.91], [2.749, 7.837, 8.39], [1.814, 3.294, 6.309], [8.0, 7.141, 10.196], [0.717, 4.461, 14.379], [3.355, 9.827, 13.96], [5.644, 5.518, 13.022], [4.129, 5.98, 12.54], [6.019, 4.172, 6.697], [0.948, 5.666, 8.648], [7.634, 0.287, 10.519], [6.148, 0.346, 9.86], [9.992, 1.498, 7.796], [9.789, 8.337, 11.897], [1.41, 1.772, 5.899], [4.669, 4.619, 10.067], [2.364, 9.515, 6.424], [7.235, 5.285, 6.552], [4.086, 7.568, 12.869], [1.982, 3.062, 11.539], [0.724, 7.742, 9.985], [8.341, 2.59, 12.47], [7.217, 5.466, 13.253], [4.112, 3.984, 8.615], [5.928, 7.349, 8.562], [10.37, 1.303, 6.215], [6.208, 5.124, 9.979], [9.978, 2.635, 12.314], [1.483, 3.366, 7.907], [7.534, 9.454, 11.494], [4.281, 9.599, 11.304], [7.889, 4.192, 12.561], [3.925, 5.828, 10.885], [8.346, 4.826, 5.436], [9.893, 1.471, 17.89], [2.829, 5.579, 21.557], [9.828, 0.328, 21.554], [8.003, 1.769, 19.651], [6.328, 8.106, 21.366], [4.675, 4.252, 19.449], [2.838, 1.554, 17.897], [2.817, 8.249, 19.286], [4.528, 6.912, 19.712], [1.106, 1.729, 19.7], [1.238, 10.339, 16.036], [9.829, 4.105, 22.942], [1.0, 6.89, 19.654], [8.077, 2.811, 23.314], [8.115, 4.214, 18.704], [1.078, 1.442, 21.836], [9.773, 9.536, 17.536], [4.577, 8.064, 23.322], [2.829, 4.104, 22.939], [7.836, 3.17, 15.967], [4.58, 1.441, 21.836], [1.026, 4.258, 19.509], [4.684, 10.673, 16.003], [5.943, 4.405, 17.074], [2.827, 2.853, 21.353], [8.138, 0.359, 18.053], [4.664, 1.725, 19.695], [1.082, 5.252, 23.373], [2.828, 0.326, 21.551], [8.078, 6.697, 21.854], [1.078, 2.811, 23.307], [1.808, 7.674, 15.378], [1.121, 5.571, 17.981], [8.079, 10.508, 23.37], [9.829, 5.581, 21.561], [6.392, 8.208, 19.302], [9.827, 9.361, 22.949], [1.143, 0.297, 18.094], [2.775, 6.838, 17.832], [4.578, 2.81, 23.308], [9.821, 2.856, 21.355], [7.839, 5.74, 17.006], [4.579, 5.25, 23.372], [9.74, 8.081, 19.17], [9.819, 8.108, 21.368], [8.076, 8.065, 23.328], [1.029, 9.37, 19.462], [6.327, 2.854, 21.354], [7.701, 7.772, 16.337], [8.078, 1.444, 21.839], [6.41, 3.181, 19.287], [4.58, 6.693, 21.85], [6.33, 4.103, 22.942], [8.087, 6.977, 19.77], [4.586, 9.415, 19.54], [8.124, 0.44, 16.03], [4.524, 0.365, 18.12], [2.828, 9.36, 22.946], [6.33, 5.58, 21.558], [1.08, 10.506, 23.367], [9.876, 3.073, 19.087], [4.577, 10.506, 23.368], [1.076, 8.065, 23.32], [8.08, 5.252, 23.374], [4.458, 5.671, 18.034], [2.828, 3.048, 19.24], [6.328, 9.359, 22.948], [2.86, 4.366, 17.674], [1.078, 6.694, 21.85], [6.329, 0.326, 21.554], [2.826, 8.104, 21.365], [9.722, 6.472, 17.688], [3.852, 1.443, 14.657], [2.761, 8.968, 15.656], [0.744, 3.12, 15.441], [6.696, 8.931, 14.275], [2.898, 9.544, 17.698], [9.564, 8.95, 14.562], [7.684, 5.78, 14.838], [5.877, 9.161, 15.888], [1.558, 5.352, 13.327], [8.115, 9.422, 19.468], [2.381, 2.254, 15.23], [5.184, 2.625, 15.212], [0.9, 6.293, 12.322], [8.415, 1.898, 15.133], [4.57, 8.038, 16.044], [6.21, 1.908, 17.624], [6.297, 6.637, 17.964], [10.058, 1.714, 15.098], [7.839, 1.808, 13.737], [9.925, 10.326, 15.627], [6.319, 9.683, 17.746], [8.09, 7.872, 14.576]]}, "run_times": ["melt and quench of 2 cells with the learned potential PET-MAD, 64 runs (166 atoms): 2,324 to 5,666 s each on 4 vCPUs (AMD EPYC, Intel Xeon).", "r²SCAN relaxation, 128 runs (166 atoms): 115 to 806 s each on 16 vCPUs (AMD EPYC, Intel Xeon).", "HSE06 single point, 4 runs (166 atoms): 637 to 804 s each on 16 vCPUs (AMD EPYC, Intel Xeon)."]}